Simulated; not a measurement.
{"formula": "CsH", "space_group": "Fm-3m", "property": "the elastic constants, and the bulk, shear and Young's moduli", "method": {"name": "small strains, starting from the crystal as relaxed in LDA", "program": "our DFT code", "run_in": "LDA", "as_run": ["Our DFT code strained the relaxed crystal, in LDA."], "in_general": "The cell is strained slightly along each independent direction, its atoms are relaxed, and the elastic constants are read from the stresses, in the ground state's own method and magnetic order. The moduli are Hill's means for a dense polycrystal at 0 K. They say how a perfect crystal gives at first, and nothing of when it yields or breaks. Our DFT code, VASP or ABINIT gives the forces and stresses, and our own scripts fit the constants to them. Outside our DFT code they also relax the atoms, and they correct VASP's stress for its cutoff."}, "notes": ["Our DFT code strained the relaxed crystal, in LDA."], "caution": "Some of these results are doubtful; see the notes after them.", "values": {"bulk_modulus_in_GPa": 12, "shear_modulus_in_GPa": 8, "Young's_modulus_in_GPa": 20}, "structure": {"cell": {"a": 6.096}, "sites": [["Cs", "4a", 0, 0, 0], ["H", "4b", 0.5, 0.5, 0.5]], "relaxed_in": "LDA", "starting_structure": "a measured one from the Crystallography Open Database"}, "notes_on_the_results": {"notes": ["Elastic constants in GPa (atoms relaxed under strains of about 1%): C₁₁ = 33.7, C₁₂ = 1.1, C₄₄ = 4.7.", "A polycrystal, by Hill's mean: bulk modulus 12.0 GPa, shear modulus 8.0 GPa, Young's modulus 19.6 GPa, Poisson's ratio 0.23. The crystal is so anisotropic that the mean is only a rough guide, since Reuss's and Voigt's bounds put the shear modulus between 6.6 and 9.4 GPa."]}, "run_times": {"this_calculation": ["Our DFT code, LDA relaxation in a fixed cell for the elastic constants, 2 runs (2 atoms, 7×7×7 k-mesh, 1 step): 1 s each on 4 vCPUs (AMD EPYC)."]}}